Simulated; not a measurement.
{"material": "amorphous Ta₆₃Si₃₇ oxide", "family": "optical oxide films and glasses", "design": {"base": "Ta", "second": "Si", "second_percent": 37, "third": null, "third_percent": 0, "fourth": null, "fourth_percent": 0}, "nominal_atomic_percent": {"O": 69.83, "Si": 11.16, "Ta": 19.0}, "method": "One cell of this glass, which learned potentials quenched from the melt and DFT then relaxed. One cell's values scatter about the glass's. Springs kept the hot anions from pairing. So fast a quench leaves more disorder than a real glass has, and the composition may really crystallise or unmix. VASP then calculated the cells in r²SCAN+rVV10 at one k-point, without spin. A cell counts as relaxed if no force is over 0.15 eV/Å. A learned potential proposes how the ions follow a strain or a field, and directions in which it slides are pinned. That can leave one cell's modulus a fifth too high. The moduli are Voigt's averages, an upper bound. Neighbours are counted within 1.32 times the cation's usual distance to its three nearest anions, and their means are over the cations. The mean bond length averages each kind of bond's median. The formation energy is from the elements' crystals and molecules, whose runs had their own cutoff and k-meshes, with no correction. The electrons' responses are plain r²SCAN's. The spectrum is of independent electrons on a finer mesh, with the empty bands raised by HSE06's shift. Tauc's line is fitted where α is 30,000 to 200,000 per cm, and no gap is given where it ends well below the cells' lowest transitions. The index is at 633 nm, from ε∞ in a finite field, with that spectrum's dispersion.", "check_against_measurements": {"summary": "Against measurements on dense films and bulk glasses of oxides and oxynitrides, this method's mean error, and its root-mean-square error in a change, were: density 1% low and 5% (45 cases); Young's modulus 18% low and 21% (29 cases); index 1% high and 3% (34 cases); dielectric constant κ 3% low and 37% (76 cases); Tauc gap 13% low and 23% (31 cases, and 1 with no value). Over amorphous materials of all sorts, they were 1% high and 2% for 50 bond lengths, and 1% high and 13% for 53 coordination numbers. No formation energy or thermal conductivity was compared.", "properties": {"density": {"bar": "met", "least_change_taken_as_resolved": "12%"}, "Young's modulus": {"bar": "missed, with an error in a change of 21% (23% among films), against a bar of 11% and 64% for predicting no change", "least_change_taken_as_resolved": "26%"}, "refractive index": {"bar": "missed, with an error in a change of 4.1% among films, against a bar of 3.5% and 19% for predicting no change", "least_change_taken_as_resolved": "7%"}, "dielectric constant κ": {"bar": "missed, with an error in a change of 37% (45% among films), against a bar of 15% and 90% for predicting no change", "least_change_taken_as_resolved": "57%"}, "Tauc gap": {"bar": "missed, with an error in a change of 23%, against a bar of 9% and 39% for predicting no change", "least_change_taken_as_resolved": "26%"}, "mean bond length": {"bar": "missed, with an error in a change of 2.7% among films, against a bar of 2% and 22% for predicting no change", "least_change_taken_as_resolved": "4%"}, "mean coordination number": {"bar": "missed, with an error in a change of 13% (15% among films), against a bar of 10% and 69% for predicting no change", "least_change_taken_as_resolved": "17%"}}}, "atoms_in_the_cell": {"O": 67, "Si": 11, "Ta": 18}, "density_g_per_cm3": 5.744, "youngs_modulus_gpa": 82.233, "mean_coordination": 5.0, "mean_bond_length_angstrom": 1.845, "formation_energy_ev_per_atom": -3.009, "bulk_modulus_gpa": 51.574, "shear_modulus_gpa": 33.313, "failures": [], "structure_from_the_learned_potential": {"cubic_cell_side_angstrom": 11.126, "positions_angstrom": {"O": [[2.401, 2.859, 9.322], [9.575, 4.525, 4.48], [8.379, 8.488, 7.26], [9.743, 10.963, 1.689], [9.299, 7.428, 3.421], [3.476, 8.606, 9.079], [0.591, 7.923, 2.423], [2.58, 0.485, 4.517], [3.686, 5.804, 9.546], [1.534, 1.176, 11.025], [0.342, 0.722, 5.51], [7.798, 9.333, 2.423], [9.325, 2.177, 6.242], [8.211, 4.096, 2.159], [10.371, 0.339, 10.163], [5.178, 6.57, 7.518], [7.211, 0.38, 1.247], [6.332, 5.327, 9.364], [2.966, 1.841, 7.081], [6.47, 5.954, 3.741], [2.499, 6.133, 2.385], [5.889, 2.281, 0.287], [3.277, 3.151, 0.549], [1.039, 0.821, 2.33], [9.909, 7.769, 0.627], [10.267, 2.651, 1.079], [0.707, 6.495, 8.8], [8.142, 9.1, 9.776], [1.645, 5.755, 5.039], [2.525, 7.192, 7.276], [4.529, 3.869, 8.05], [10.606, 4.662, 6.923], [2.135, 3.053, 4.782], [0.934, 11.117, 8.023], [5.817, 4.77, 1.086], [4.086, 4.096, 3.308], [8.309, 0.392, 3.843], [10.513, 5.591, 1.991], [8.172, 4.478, 10.818], [7.182, 3.346, 5.537], [0.944, 3.665, 2.768], [4.877, 1.519, 4.959], [4.95, 10.083, 0.8], [7.914, 5.971, 6.168], [9.718, 9.688, 5.279], [7.445, 11.096, 6.409], [4.729, 7.817, 5.442], [6.252, 2.822, 2.977], [7.686, 6.543, 1.339], [10.729, 7.177, 6.147], [5.432, 8.061, 2.397], [4.048, 0.947, 10.305], [5.012, 4.866, 5.563], [6.691, 0.078, 9.429], [9.427, 10.901, 7.767], [2.093, 4.421, 7.292], [10.269, 2.178, 3.738], [4.028, 1.499, 2.433], [3.07, 9.951, 6.581], [4.654, 10.324, 3.471], [2.983, 8.814, 2.076], [5.745, 9.282, 7.675], [7.26, 8.062, 4.817], [10.845, 9.08, 9.147], [8.268, 4.033, 8.118], [8.851, 6.37, 9.219], [1.912, 7.41, 0.137]], "Si": [[2.031, 7.557, 1.773], [4.069, 0.667, 3.8], [10.31, 7.182, 2.151], [4.498, 9.354, 2.171], [10.672, 10.697, 8.788], [7.422, 4.959, 1.045], [3.008, 3.276, 7.912], [7.917, 5.014, 9.323], [2.836, 1.988, 10.607], [8.249, 10.88, 2.307], [4.944, 5.355, 8.583]], "Ta": [[2.289, 4.69, 3.664], [5.596, 3.244, 4.631], [9.966, 3.894, 2.734], [4.868, 3.185, 1.592], [5.784, 0.432, 11.038], [9.111, 7.954, 5.61], [0.971, 1.801, 3.9], [2.001, 0.362, 6.507], [0.906, 5.88, 6.879], [9.082, 0.408, 5.58], [7.411, 10.038, 8.033], [4.064, 8.39, 7.118], [9.529, 7.957, 9.938], [10.967, 1.004, 0.773], [6.101, 6.412, 5.541], [2.391, 7.148, 9.457], [8.896, 4.049, 6.27], [7.188, 7.597, 2.862]]}}, "structure_relaxed_by_dft": {"cubic_cell_side_angstrom": 11.027, "positions_angstrom": {"O": [[2.179, 2.769, 9.236], [9.544, 4.448, 4.518], [8.38, 8.4, 6.981], [9.601, 10.675, 1.632], [9.139, 7.347, 3.293], [3.518, 8.686, 9.024], [0.508, 7.836, 2.467], [2.579, 0.432, 4.483], [3.505, 5.978, 9.56], [1.508, 0.977, 10.979], [0.402, 0.711, 5.515], [7.555, 9.231, 2.426], [9.357, 2.209, 6.358], [8.086, 4.045, 2.244], [10.212, 0.424, 10.026], [5.029, 6.539, 7.508], [7.119, 0.351, 1.13], [6.218, 5.443, 9.43], [3.068, 1.971, 7.015], [6.31, 5.814, 3.716], [2.426, 6.079, 2.346], [5.778, 2.237, 0.188], [3.163, 3.048, 0.51], [0.958, 0.655, 2.353], [9.882, 7.575, 0.52], [10.091, 2.513, 1.181], [0.43, 6.661, 8.789], [8.523, 9.007, 9.424], [1.637, 5.688, 5.008], [2.358, 7.297, 7.299], [4.412, 3.925, 8.252], [10.429, 4.8, 6.997], [2.171, 3.0, 4.752], [1.087, 0.191, 8.05], [5.714, 4.704, 1.084], [4.06, 4.063, 3.253], [8.152, 0.466, 3.71], [10.409, 5.457, 1.992], [8.061, 4.339, 10.757], [7.218, 3.2, 5.378], [0.907, 3.528, 2.768], [4.889, 1.432, 4.925], [4.851, 9.968, 0.72], [7.698, 5.768, 6.196], [9.722, 9.735, 4.979], [7.592, 0.08, 6.301], [4.618, 7.725, 5.398], [6.149, 2.671, 2.872], [7.611, 6.442, 1.311], [10.677, 7.198, 5.917], [5.253, 7.874, 2.266], [3.973, 0.908, 10.075], [4.946, 4.693, 5.611], [6.723, 11.008, 9.274], [9.577, 10.713, 7.612], [2.038, 4.51, 7.329], [10.144, 2.018, 3.878], [3.885, 1.462, 2.418], [3.184, 9.979, 6.581], [4.699, 10.202, 3.403], [2.875, 8.803, 2.146], [5.859, 9.199, 7.49], [7.173, 7.897, 4.757], [0.151, 9.102, 9.188], [8.017, 3.921, 8.12], [8.746, 6.263, 9.144], [1.801, 7.498, 0.172]], "Si": [[1.953, 7.535, 1.802], [4.067, 0.612, 3.765], [10.183, 7.053, 2.062], [4.424, 9.251, 2.105], [10.742, 10.634, 8.743], [7.322, 4.857, 1.068], [2.927, 3.329, 7.94], [7.767, 4.968, 9.302], [2.72, 1.876, 10.477], [8.092, 10.744, 2.246], [4.799, 5.438, 8.696]], "Ta": [[2.269, 4.618, 3.623], [5.593, 3.157, 4.563], [9.844, 3.797, 2.79], [4.773, 3.103, 1.53], [5.716, 0.384, 10.814], [9.11, 8.028, 5.309], [1.026, 1.71, 3.86], [2.103, 0.465, 6.508], [0.887, 5.958, 6.798], [9.184, 0.596, 5.338], [7.623, 9.984, 7.864], [4.183, 8.427, 7.106], [9.819, 7.708, 9.689], [10.795, 0.883, 0.781], [5.976, 6.288, 5.541], [2.253, 7.377, 9.364], [8.795, 4.031, 6.347], [6.999, 7.458, 2.811]]}}, "run_times": ["melt and quench on the learned potential PET-MAD-S 1.6 (with VASP's single points, to correct its pressure), 6 runs (96 to 103 atoms): 4,120 to 8,003 s each on 4 vCPUs (AMD EPYC, Intel Xeon).", "r²SCAN+rVV10 relaxation in VASP, 6 runs (96 to 103 atoms): 398 to 2,305 s each on 16 vCPUs (AMD EPYC).", "r²SCAN response to a field in VASP, 4 runs (96 to 103 atoms): 2,314 to 5,165 s each on 16 vCPUs (AMD EPYC).", "r²SCAN+rVV10 force constants in VASP, 4 runs (96 to 103 atoms): 467 to 1,002 s each on 16 vCPUs (AMD EPYC, Intel Xeon).", "r²SCAN+rVV10 elastic constants in VASP, 6 runs (96 to 103 atoms): 687 to 1,431 s each on 16 vCPUs (AMD EPYC, Intel Xeon).", "HSE06 levels in VASP, 4 runs (96 to 103 atoms): 182 to 307 s each on 16 vCPUs (AMD EPYC, Intel Xeon).", "r²SCAN optical spectrum in VASP, 4 runs (96 to 103 atoms): 480 to 1,192 s each on 16 vCPUs (AMD EPYC).", "r²SCAN response to a field in VASP (again, by damped steps, as the Born charges had missed their sum rule) (96 atoms): 3,139 s on 16 vCPUs (AMD EPYC)."]}